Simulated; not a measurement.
{"property": "capture of carriers at a defect's level", "host": "germanium", "formula": "Ge", "space_group": "Fd-3m", "defect": "Ga on a site of Ge next to Ga on a site of Ge", "symbol": "Ga_Ge–Ga_Ge", "level": "(0/-1)", "method": "Every value is calculated by DFT, and not measured, in a plane-wave PAW program. The cell has 216 sites, on the measured lattice (at 298 K, doi:10.1107/S0021889875010965). Each charge's start came from a search of many sites, shapes and spins in r²SCAN and HSE06, on an earlier build. HSE06 relaxed those starts. To find two states that a downhill path joins, one charge's structure is then given the other charge and relaxed. There is no spin–orbit coupling, dispersion term, vibrational entropy or narrowing of the gap by vibrations.", "no_result_in_HSE06": "Ga_Ge–Ga_Ge(0) has a carrier that is spread over the cell. When the lowest Ga_Ge–Ga_Ge(-1) was given a hole, a carrier stayed spread over the cell as it relaxed. No two localised states with their level in the gap were obtained. So it has no curves, which doesn't show that the real defect lacks this level.", "run_times": ["HSE06 relaxation and search for lower electronic states in the DFT code, 3 runs (216 atoms): 38 to 47 s each on one H100."]}